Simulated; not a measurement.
{"formula": "V2Te3", "space_group": "C2/m", "property": "band gap and magnetic moments under pressure", "method": {"name": "r²SCAN+rVV10, from cells of slightly less and more volume with the shape and atoms relaxed, at 0 K", "program": "dft", "known_error": "In our tests of r²SCAN on nine mostly stiff crystals without moments, the gap's dE/d ln V was on average 1.0 eV from the measured one and its dE/dP 7 meV per GPa, though a soft crystal's error per GPa can be many times that, and those tests say nothing of a magnet's slopes."}, "notes": ["Its molecules, chains or layers are only weakly bound to one another, so the modulus, and any slope per GPa, is rough.", "The slopes leave out spin–orbit coupling, which can change them.", "The remaining notes are on the crystal's structure and ground state.", "Without a U, the gap in r²SCAN+rVV10 of a compound with moments on an open d shell can be several times too narrow.", "r²SCAN+rVV10 can choose the wrong magnetic order, or give one to a crystal that really has none."], "caution": "Some of these results are doubtful; see the notes after them.", "values": {"gap_slope_with_pressure_meV_per_GPa": -21.6, "gap_slope_with_log_volume_eV": 0.54, "least_direct_gap_slope_with_log_volume_eV": 1.01, "log_moment_slope_with_log_volume": 0.84, "hydrostatic_bulk_modulus_GPa": 25.2}, "structure": {"cell": {"a": 14.426, "b": 3.519, "c": 12.244, "beta": 123.84}, "sites": [["V", "4i", 0.0769, 0, 0.1306], ["V", "4i", 0.2657, 0, 0.602], ["Te", "4i", 0.0756, 0, 0.3548], ["Te", "4i", 0.3029, 0, 0.2911], ["Te", "4i", 0.3973, 0, 0.0261]], "relaxed_in": "r²SCAN+rVV10", "starting_structure": "a calculated one from the Open Quantum Materials Database"}, "ground_state": {"method": "r²SCAN+rVV10", "program": "dft", "energy_above_hull_meV_per_atom": 145, "band_gap_eV": 0.32, "band_gap_with_spin_orbit_eV": 0.28, "magnetic_order": "antiferromagnetic"}, "notes_on_the_results": {"notes": ["With 1% less and more volume (steps of 0.01 in ln V), and the shape and atoms relaxed, in the same magnetic order, the pressure changes by +0.26 and −0.24 GPa, which is a bulk modulus of 25.2 GPa. Each 1% of volume changes a by 0.68%, b by 0.16% and c by 0.45%, and the angles too.", "The r²SCAN+rVV10 gap changes by −5 meV when squeezed and by +6 meV when stretched, so dE/d ln V is 0.54 eV and dE/dP is −21.6 meV per GPa.", "The least direct gap changes by −11 meV when squeezed and by +10 meV when stretched, so its dE/d ln V is 1.01 eV and its dE/dP is −40.1 meV per GPa.", "The integral of the spin density's size, which is 0.88 μB per atom, changes by −0.86% when squeezed and by +0.82% when stretched, so d ln m/d ln V is 0.84.", "A slope of under 1 eV in the volume is within the method's error, so even its sign is unsure.", "The remaining notes are on the crystal's structure and ground state.", "Another structure of this formula, one built by analogy in space group P-1, lies 140 meV per atom below the crystal."]}, "run_times": {"this_property": ["r²SCAN+rVV10 relaxation in a fixed cell, 9 runs (10 atoms, 225 k-points, spin-polarised): from 32 s (1 step) to 98 s (5 steps) on 16 vCPUs (AMD EPYC), summing to 9.3 min.", "r²SCAN+rVV10 single point with band energies, 3 runs (10 atoms, 225 k-points, bands at 39 k-points, spin-polarised): 26 to 27 s each on 16 vCPUs (AMD EPYC), summing to 80 s.", "Together these used 2.8 vCPU-hours."]}}